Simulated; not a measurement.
{"material": "amorphous Ge₄₈Sb₂₂S₃₀", "family": "selector and phase-change alloys", "design": {"base": "Ge", "second": "S", "second_percent": 30, "third": "Sb", "third_percent": 22, "fourth": null, "fourth_percent": 0}, "nominal_atomic_percent": {"Ge": 48.0, "S": 30.0, "Sb": 22.0}, "method": "A learned potential (a NEP) cooled 6 melts of about 100 atoms (starting temperature 1200 K) at 0.7 K/ps, under 0.3 GPa, and another, PET-MAD, annealed them. r²SCAN+rVV10 then relaxed each glass's atoms and volume at 0 K. The melts were cooled under a load, which was chosen to bring six trial glasses near their measured densities. So fast a quench leaves more disorder than a real glass has, and the composition may really crystallise or unmix. The cells were relaxed in r²SCAN+rVV10 at one k-point, without spin, first by VASP and then more tightly by our DFT code, which moved a cell's atoms by up to 0.91 Å. The density, the neighbours, the spectrum and HSE06's levels are our DFT code's, of the cells as it left them. The moduli, the formation energy and any dielectric constant are VASP's, of the cells as VASP had left them. A cell counts as relaxed if no force is over 0.15 eV/Å. A learned potential proposes how the ions follow a strain or a field, and directions in which it slides are pinned. That can leave one cell's modulus a fifth too high. The moduli are Voigt's averages, an upper bound. Neighbours are counted within 0.4 Å of the sum of their covalent radii but not across four-membered rings, and their means are over the atoms. The mean bond length averages each kind of bond's median. The formation energy is from the elements' crystals and molecules, whose runs had their own cutoff and k-meshes, with no correction. The electrons' responses are plain r²SCAN's. The spectrum is our DFT code's, of independent electrons on a 2×2×2 mesh, with the empty bands raised by HSE06's shift. Tauc's line is fitted where α is 100,000 to 400,000 per cm. The index is at 1550 nm, from that spectrum alone. The index leaves out the defects' absorption, below the Tauc gap or under 0.25 eV in r²SCAN. A nearly gapless cell's index can be a fifth from the others'. In plain r²SCAN the mean gap of the cells is 0.41 eV at Γ, but 0.10 eV on the spectrum's mesh, so a gap at Γ can overstate a cell's band gap.", "check_against_measurements": {"summary": "Against measurements on chalcogenide films and glasses, this method's mean error, and its root-mean-square error in a change, were: density 3% low and 4% (32 cases, and 1 with no value); Young's modulus 14% low and 20% (32 cases); index 7% high and 11% (18 cases); dielectric constant κ 4% high and 24% (8 cases, and 2 with no value); Tauc gap 22% low and 29% (27 cases). Over amorphous materials of all sorts, they were 1% high and 2% for 50 bond lengths, and 1% high and 13% for 53 coordination numbers. Between like materials the Tauc gap did no better than predicting no change. There were too few cases to judge dielectric constant κ. No formation energy or thermal conductivity was compared. The check didn't have our DFT code's relaxation, spectra and levels, so the errors with those are untested.", "properties": {"density": {"bar": "met", "least_change_taken_as_resolved": "10%"}, "Young's modulus": {"bar": "missed, with an error in a change of 20%, against a bar of 13% and 44% for predicting no change", "least_change_taken_as_resolved": "22%"}, "refractive index": {"bar": "missed, with an error in a change of 11%, against a bar of 3.5% and 22% for predicting no change", "least_change_taken_as_resolved": "13%"}, "mean bond length": {"bar": "missed, with an error in a change of 2.7% among films, against a bar of 2% and 22% for predicting no change", "least_change_taken_as_resolved": "4%"}, "mean coordination number": {"bar": "missed, with an error in a change of 13% (15% among films), against a bar of 10% and 69% for predicting no change", "least_change_taken_as_resolved": "17%"}}, "failed": {"Tauc gap, between like materials": "an error in a change of 29%, against a bar of 9% and 24% for predicting no change"}}, "density_g_per_cm3": {"mean": 4.69, "standard_error": 0.023, "cells": 6}, "youngs_modulus_gpa": null, "refractive_index": null, "tauc_gap_ev": {"mean": 0.348, "standard_error": 0.069, "cells": 6}, "mean_coordination": {"mean": 3.227, "standard_error": 0.012, "cells": 6}, "mean_bond_length_angstrom": {"mean": 2.503, "standard_error": 0.002, "cells": 6}, "formation_energy_ev_per_atom": {"mean": -0.025, "standard_error": 0.004, "cells": 6}, "reuss_lower_bound_on_youngs_modulus_gpa": null, "neighbours": {"Ge": {"Ge": {"number": 1.75, "median_distance_angstrom": 2.491}, "S": {"number": 1.271, "median_distance_angstrom": 2.297}, "Sb": {"number": 0.812, "median_distance_angstrom": 2.704}}, "S": {"Ge": {"number": 2.033, "median_distance_angstrom": 2.297}, "Sb": {"number": 0.217, "median_distance_angstrom": 2.515}}, "Sb": {"Ge": {"number": 1.773, "median_distance_angstrom": 2.704}, "S": {"number": 0.295, "median_distance_angstrom": 2.515}, "Sb": {"number": 1.167, "median_distance_angstrom": 2.898}}}, "spectrum": {"note": "Near and below the gap it includes the defect states that so fast a quench leaves. There one cell's transition can dominate, and so coarse a mesh can exaggerate it. Points that those lowest transitions dominate are left out.", "photon_energy_ev": [0.8, 1.3, 1.8, 2.3, 2.8, 3.3], "epsilon_2": [8.57, 10.079, 11.443, 12.761, 13.843, 14.15]}, "each_cells_hse06_gap_between_levels_at_gamma_ev": [0.614, 0.507, 0.612, 0.659, 0.664, 0.63], "hse06_shift_of_the_spectrum_ev": 0.263, "each_cells_refractive_index": [4.244, null, null, 4.622, 4.416, 4.483], "notes_on_the_results": {"why_null": "Values of refractive_index and each_cells_refractive_index that aren't known to be sound are left out. Values of youngs_modulus_gpa and reuss_lower_bound_on_youngs_modulus_gpa that aren't known to be sound are left out.", "remarks": ["Cell 1 gave no response to a field. As VASP had left it, its gap in r²SCAN is under 0.25 eV, which is too narrow for a finite field.", "Cell 2 gave no response to a field. As VASP had left it, its gap in r²SCAN is under 0.25 eV on the spectrum's finer mesh, which is too narrow for a finite field, and its response is left out.", "Cell 3 gave no response to a field. As VASP had left it, its gap in r²SCAN is under 0.25 eV on the spectrum's finer mesh, which is too narrow for a finite field, and its response is left out.", "Cell 4 gave no response to a field. As VASP had left it, its gap in r²SCAN is under 0.25 eV, which is too narrow for a finite field.", "HSE06's highest filled and lowest empty levels at Γ may be a defect's.", "HSE06's shift is how much further apart it puts the six levels on each side of the gap, on average, than r²SCAN does.", "Tauc's line is fitted to the cells' mean r²SCAN spectrum of independent electrons, raised by HSE06's shift, where α is 100,000 to 400,000 cm⁻¹.", "The cells that have a spectrum have a mean density of 4.690 g/cm³."]}, "run_times": ["melt and quench on a learned NEP in LAMMPS, and an anneal on PET-MAD-S 1.6, 6 runs (100 atoms): 1,201 to 1,251 s each on 4 vCPUs (AMD EPYC).", "r²SCAN+rVV10 relaxation in our DFT code, 6 runs (100 atoms): 47 to 310 s each on 8 vCPUs (AMD EPYC, Intel Xeon).", "r²SCAN optical spectrum and HSE06 levels in our DFT code, 6 runs (100 atoms): 88 to 106 s each on 16 vCPUs (AMD EPYC)."]}